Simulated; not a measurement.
{"formula": "NaMn5Br12", "space_group": "C2/m", "property": "Bader charges", "method": {"name": "r²SCAN+U+rVV10 (U = 1.7 eV on Mn), with Bader's analysis of the density", "program": "our DFT code", "known_error": "In our tests on over 100 crystals, our DFT code's and VASP's mean charges of an element differed by 0.01 e in the median, and by about 0.3 e at most, in perchlorates, where our DFT code's match a calculation with all the electrons."}, "notes": ["Sites are numbered by element in the order of the structure's list, and are given only where an element's atoms differ by 0.05 e or more.", "A Bader charge is not an oxidation state: in a salt it's usually smaller, and in an alloy it also counts how the atoms share the space.", "Our own script averages the atoms' charges, and gives any maximum of the density on a bond between two like atoms of a non-metal or metalloid to those atoms.", "The remaining notes are on the crystal's structure and ground state.", "In our tests on five chlorides and bromides, the gap in r²SCAN with a U was up to 1.5 eV too narrow.", "r²SCAN+U+rVV10 can choose the wrong magnetic order, or give one to a crystal that really has none."], "caution": "The crystal's structure or ground state is in some doubt; see the notes after the results.", "values": {"mean_charges_e": {"Na": 0.86, "Mn": 1.37, "Br": -0.64}, "charges_of_unlike_sites_e": {"Br1": -0.67, "Br2": -0.63, "Br3": -0.67, "Br4": -0.6}, "mean_basin_volumes_Å3": {"Na": 8.9, "Mn": 11.9, "Br": 34.8}}, "structure": {"cell": {"a": 6.677, "b": 11.695, "c": 12.656, "beta": 80.54}, "sites": [["Na", "2a", 0, 0, 0], ["Mn", "2d", 0, 0.5, 0.5], ["Mn", "4g", 0, 0.3353, 0], ["Mn", "4h", 0, 0.1662, 0.5], ["Br", "4i", 0.1283, 0, 0.6221], ["Br", "4i", 0.3196, 0, 0.1243], ["Br", "8j", 0.1292, 0.3334, 0.6204], ["Br", "8j", 0.2262, 0.18, 0.8781]], "relaxed_in": "r²SCAN+U+rVV10 (U = 1.7 eV on Mn)", "starting_structure": "a calculated one from the Alexandria database"}, "ground_state": {"method": "r²SCAN+U+rVV10", "program": "our DFT code", "energy_above_hull_meV_per_atom": 23, "magnetic_order": "antiferromagnetic", "kind_of_order_is_decided_in_this_method": false}, "notes_on_the_results": {"notes": ["The remaining notes are on the crystal's structure and ground state.", "The magnetic order is undecided, since the lowest states are too close to rank with confidence.", "The gap depends on the order: in r²SCAN+U+rVV10 and on the same k-points, another state, with a net moment of 24.0 μB per formula unit, has no gap.", "In its magnetic order, a distortion strains the crystal by up to 1.2% and shifts atoms by up to 0.06 Å, which is averaged out in the structure that is given."]}, "run_times": {"this_property": ["Our DFT code, r²SCAN+U+rVV10 single point with Bader charges (36 atoms, 128 k-points, spin-polarised): 7.0 min on 32 vCPUs (Intel Xeon)."]}}